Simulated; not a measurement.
{"formula": "BaAlGeH", "space_group": "P3m1", "property": "band gap under pressure", "method": {"name": "r²SCAN, from cells of slightly less and more volume with the shape and atoms relaxed, at 0 K", "program": "dft", "known_error": "In our tests of r²SCAN on nine mostly stiff crystals without moments, the gap's dE/d ln V was on average 1.0 eV from the measured one and its dE/dP 7 meV per GPa, though a soft crystal's error per GPa can be many times that."}, "caution": "Some of these results are doubtful; see the notes after them.", "structure": {"cell": {"a": 4.345, "c": 5.264}, "sites": [["Ba", "1a", 0, 0, 0], ["Al", "1b", "1/3", "2/3", 0.4603], ["Ge", "1c", "2/3", "1/3", 0.5478], ["H", "1b", "1/3", "2/3", 0.1334]], "relaxed_in": "r²SCAN", "starting_structure": "a measured one, of the deuterated compound, from the Crystallography Open Database"}, "values": {"gap_slope_with_pressure_meV_per_GPa": 7.4, "gap_slope_with_log_volume_eV": -0.36, "least_direct_gap_slope_with_log_volume_eV": -0.96, "hydrostatic_bulk_modulus_GPa": 48.9}, "ground_state": {"method": "r²SCAN", "program": "dft", "energy_above_hull_meV_per_atom": 0, "band_gap_eV": 1.02, "magnetic_order": "none"}, "notes_on_the_results": {"notes": ["With 2% less and more volume (steps of 0.02 in ln V), and the shape and atoms relaxed, the pressure changes by +1.02 and −0.94 GPa, which is a bulk modulus of 48.9 GPa. Each 1% of volume changes a by 0.24% and c by 0.51%.", "The r²SCAN gap changes by +6 meV when squeezed and by −8 meV when stretched, so dE/d ln V is −0.36 eV and dE/dP is 7.4 meV per GPa.", "The least direct gap changes by +20 meV when squeezed and by −18 meV when stretched, so its dE/d ln V is −0.96 eV and its dE/dP is 19.7 meV per GPa.", "A slope of under 1 eV in the volume is within the method's error, so even its sign is unsure.", "The remaining notes are on the crystal's structure and ground state.", "At its size, the gap in r²SCAN is typically 20 to 40% too narrow, by our tests, and can be under half the real one."]}, "run_times": {"this_property": ["r²SCAN relaxation in a fixed cell, 5 runs (4 atoms, 525 k-points): from 10 s (2 steps) to 19 s (4 steps) on 4 vCPUs (AMD EPYC), summing to 63 s.", "r²SCAN single point with band energies, 3 runs (4 atoms, 135 k-points, bands at 43 k-points): 7 s each on 4 vCPUs (AMD EPYC), summing to 21 s.", "Together these used 5.6 vCPU-minutes."]}}